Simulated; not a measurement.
{"formula": "Na2BeSi2O6", "space_group": "Fdd2", "property": "band gap", "method": {"name": "HSE06, without phonons or spin–orbit coupling, but for the values that name the coupling", "program": "dft"}, "notes": ["Coordinates of k are in the reciprocal axes of the conventional cell."], "values": {"band_gap_eV": 6.73, "gap_type": "direct", "valence_top_at": "Γ", "conduction_bottom_at": "Γ", "least_direct_gap_eV": 6.73, "band_gap_with_spin_orbit_eV": 6.73}, "structure": {"cell": {"a": 6.862, "b": 21.077, "c": 21.066}, "sites": [["Na", "8a", 0, 0, 0], ["Na", "8a", 0, 0, 0.3711], ["Na", "16b", 0.0057, 0.1736, 0.89], ["Na", "16b", 0.0103, 0.158, 0.5247], ["Be", "8a", 0, 0, 0.2252], ["Be", "16b", 0.0153, 0.1681, 0.685], ["Si", "8a", 0, 0, 0.5191], ["Si", "8a", 0, 0, 0.8593], ["Si", "16b", 0.0059, 0.1839, 0.3717], ["Si", "16b", 0.0114, 0.1498, 0.035], ["O", "16b", 0.0447, 0.4011, 0.5923], ["O", "16b", 0.0478, 0.4386, 0.3128], ["O", "16b", 0.0497, 0.4377, 0.9788], ["O", "16b", 0.0597, 0.2635, 0.8164], ["O", "16b", 0.061, 0.2677, 0.1496], ["O", "16b", 0.0676, 0.2236, 0.4332], ["O", "16b", 0.0784, 0.0552, 0.273], ["O", "16b", 0.0812, 0.1157, 0.6307], ["O", "16b", 0.0817, 0.1098, 0.9749]], "relaxed_in": "r²SCAN", "starting_structure": "a measured one from the Crystallography Open Database"}, "ground_state": {"method": "r²SCAN", "program": "dft", "energy_above_hull_meV_per_atom": 0, "band_gap_eV": 5.59, "magnetic_order": "none"}, "notes_on_the_results": {"notes": ["The valence bands are as high at a point near k = (0.3, 0, 0), to within 0.01 eV.", "Spin–orbit coupling doesn't change the gap in r²SCAN on this structure, and so is taken not to change HSE06's."], "on_the_method": {"known_error": "In our tests on 19 crystals other than halides to which it gave over 6 eV, HSE06 missed the measured gap, mostly an edge of absorption, by 0.65 eV on average, and was usually too narrow."}}, "run_times": {"this_property": ["HSE06 single point with band energies (66 atoms, 12 k-points, bands at 4 k-points): 55 s on 32 vCPUs (AMD EPYC).", "r²SCAN+SOC single point with band energies (66 atoms, 24 k-points, with a search for the band edges over many further k-points): 4.8 min on 16 vCPUs (AMD EPYC).", "Together these used 1.8 vCPU-hours.", "Of these, the runs added for a study of the band edges with spin–orbit coupling (methods run: r²SCAN+SOC) used 76 vCPU-minutes.", "A calculation may also rest on runs that weren't added for it."]}}